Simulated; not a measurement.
{"formula": "TaS2", "space_group": "R-3m", "property": "optical response and colour of a metal", "method": {"name": "r²SCAN+rVV10", "program": "dft", "known_error": "In our tests on 21 metals, its reflectance near 633 nm missed the measured one by 4 percentage points in the median, but by 19 to 28 in copper, TiN and AuAl₂, and in an earlier test by 38 in VN."}, "notes": ["The spectrum is that of independent particles, without local fields or spin–orbit coupling. The free electrons' damping isn't calculated, but taken as 0.1 eV. The transitions between bands are smeared by 0.1 eV, and their lifetimes, which would smooth peaks and dips, are left out.", "Local fields would change ε most for light polarised perpendicular to its layers.", "The lowest plasmon is taken as the first energy at which ε₁ rises through zero with an ε₂ under 2, or under 5 if that zero is sharp. The strongest peak of energy loss can lie far higher. Over 8 eV ε₁ often grazes zero, so the plasmon can be many eV wide, and another zero could have counted. Its energy hasn't been tested against measurement."], "structure": {"cell": {"a": 3.364, "c": 18.243}, "sites": [["Ta", "3a", 0, 0, 0], ["S", "6c", 0, 0, 0.25]], "relaxed_in": "r²SCAN+rVV10", "starting_structure": "a calculated one from the Materials Project"}, "values": {"unscreened_plasma_energy_of_free_electrons_eV": 4.7, "least_unscreened_plasma_energy_over_polarisations_eV": 1.42, "polarisation_of_plasmon_and_onset": "across c", "lowest_plasmon_eV": 21.69, "interband_onset_eV": 0.88, "reflectance_percent": {"450 nm": 21, "550 nm": 44, "633 nm": 47, "650 nm": 47}, "permittivity_at_633_nm": {"ε1": -1.5, "ε2": 7.9}, "interband_ε2": {"0.5 eV": 0.02, "0.75 eV": 0.21, "1 eV": 3.0, "1.25 eV": 9.0, "1.5 eV": 8.5, "2 eV": 7.0, "3 eV": 3.1, "5 eV": 4.7}, "plasmonic_quality_−ε1/ε2_at_633_nm": 0.19, "colour_CIELAB": {"L*": 72, "a*": -4, "b*": 27, "C*": 27}, "sunlight_absorbed_by_an_opaque_piece_percent": 55, "daylight_through_a_10_nm_film_percent": 52, "width_of_hyperbolic_range_eV": 0.51, "absorption_of_a_small_sphere_in_water_um2_per_um3": {"400 to 700 nm": 27, "700 to 1350 nm": 7.3}, "mean_interband_ε2_from_800_to_2500_nm": 4.4}, "measured": ["Measured on TaS2 (P63/mmc): plasma energy 2.98 eV (single crystal, in the basal plane, in-plane reflectivity).", "Measured on TaS2 (P63/mmc): plasma energy 2.98 eV (roughly, in the basal plane, from the integrated optical conductivity, on a single crystal)."], "ground_state": {"method": "r²SCAN+rVV10", "program": "dft", "energy_above_hull_meV_per_atom": null, "magnetic_order": "none"}, "notes_on_the_results": {"notes": ["A reflectance is a flat surface's at normal incidence, and the colour is that of its mirror reflection in daylight. They and ε are means over polarisations. The film is free-standing, and the sunlight is AM1.5G. The sphere is far smaller than the wavelength, and a value for a range is a mean over photon energy.", "The crystal is so anisotropic that the film is calculated from the whole tensor of ε, and not from its mean. The film's value is the daylight that passes through flat grains which are much wider than the wavelength, averaged over all their orientations, for unpolarised light that falls face on. A single crystal 10 nm thick would pass 46 to 59%, depending on its orientation. A film whose grains are far smaller than its thickness would pass 53%, by Bruggeman's effective medium. We haven't tested either model of the grains against a measured film, and grains of a size between them can give a value outside both.", "The free electrons' plasma energy is 4.70 eV (5.7 across c and 1.4 along c). The plasmon is given for light polarised across c, where the crystal conducts best. That polarisation's ε₁ first rises through zero at 2.70 eV, but with an ε₂ of 2.8 that is too damped to count as a plasmon. With such a loss a zero counts only if its width is under a fifth of its energy, and this one's width is 0.56 eV. The lowest zero that is sharp, or has little loss, is the plasmon at 21.69 eV. By axis, the lowest plasmons are: none under 8 eV (a zero at 2.70 eV is too damped) across c and 0.47 eV along c.", "Up to 8 eV, the mean ε₂ of the transitions between bands has local peaks of 9.2 at 1.7 eV and 11 at 6.2 eV. For light polarised across c, the ε₂ of the transitions between bands first reaches 1 at 0.88 eV. A clear window, in which it stays under 1 just above the plasmon, is looked for only where the plasmon lies under 5 eV.", "At 633 nm, by axis, ε is −6.1 + 9.9i across c and 7.7 + 4.0i along c. Depending on the polarisation, it reflects 58% across c and 26% along c, a contrast of 33 points by the unrounded values.", "Between 0.5 and 5 eV, a small sphere of it in water absorbs with its most prominent peak at 2.48 eV, where its cross-section for each volume is 44 μm² per μm³ and ε is −2.1 + 3.7i for the polarisation that absorbs most. The sphere's plasmon needs ε₁ near −3.5 and a small ε₂.", "From 0.52 eV to 1.03 eV the crystal is hyperbolic: ε₁ is negative for one polarisation and positive for another, and in both larger in size than ε₂. The loss matters least at 0.71 eV, where ε is −47 + 9.0i across c and 5.0 + 0.58i along c. Its lower end is set by the positive ε₁, and just beyond it ε is 1.3 + 1.5i along c. Its upper end is set by the negative ε₁, and just beyond it ε is −8.4 + 9.2i across c."]}, "run_times": {"this_property": ["r²SCAN+rVV10 single point with independent-particle optics (3 atoms, 1,323 k-points, 23 empty bands): 89 s on 4 vCPUs (Intel Xeon)."]}}